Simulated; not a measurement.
{"title": "H₂O forming from OH and a neighbouring OH, on bare amorphous Al₂O₃ (after 2 HF)", "sort": "an anion's removal by a neighbour's proton", "process": "chemical etching, by neutral molecules or atoms in a vacuum, with no ions, light or solvent", "equation": "*OH + *OH → *O + H₂O(g)", "notation": "A star marks an atom that is bound to the rest of the solid, a dot a dangling bond, and (g) one molecule or atom in the gas.", "surface": "bare amorphous Al₂O₃. The surface had already been through *Al + *O + HF(g) → *Al–F + *O–H. Then came *Al + *O + HF(g) → *Al–F + *O–H. Each earlier step gave the lowest such product that a search found, whatever its barrier.", "series": [{"series": "An anion takes a neighbour's proton and leaves (the earlier steps: 2 × HF)", "what_changes": "the surface and its site", "here": "bare amorphous Al₂O₃; OH"}], "method": {"slab": "The slab was cut from a glass that the learned potential PET-MAD-S 1.6 quenched from the melt, and that r²SCAN+rVV10 relaxed to zero stress. Its lower part is held, and carries three split water molecules. That potential placed the water, and annealed the slab, and r²SCAN+rVV10 then chose among several forms. For this record DFT relaxed all but the 52 held atoms of the slab's 103 (Al₃₆H₈O₅₇F₂), in a periodic cell of 10.36 by 10.70 Å at 90° (1.11 nm²) that is 25 Å high. The cell's sides and the held atoms' places were set beforehand, with our DFT code, another plane-wave PAW code.", "dft": "Plane-wave PAW DFT in VASP 6.6.1, with a cutoff of 500 eV, the Γ point alone, Gaussian smearing of 0.01 eV and a dipole correction. Each gas is one molecule in a box, at the same cutoff. The PAW datasets are VASP's Al, F_GW_new, H_GW and O_GW_new, whose projectors are applied in real space on slabs. Structures were converged on r²SCAN+rVV10's own forces, to 0.03 eV/Å unless a doubt says otherwise, by our optimiser, in which a learned potential only chooses the next point. Each energy is then a single point from a fresh start, with its total moment held at a whole number. Where a closed shell on a slab had orbitals that polarise easily, or a narrow gap, a start with opposed moments was tried too, and a triplet if that won, if the gap was narrow or, in r²SCAN+rVV10, if one atom had filled and empty levels close together. A molecule with a small gap was tried at other total moments. Other methods began from r²SCAN+rVV10's moments, and on a slab kept an open shell's total. The lowest state is given, and that search can miss a lower one. The values in HSE06-D3(BJ), rev-vdW-DF2 and RPBE are such single points on r²SCAN+rVV10's structures, and not those methods' own minima or saddles. RPBE has no dispersion term, so can put a state that dispersion binds, as it does a large adsorbed molecule, far too high. Short launches in RPBE start each run, seed its spins, and print the charges of r²SCAN+rVV10's orbitals, which they then hold still. Their energies and forces, of which VASP can warn, aren't used. HSE06's exact exchange is on VASP's coarser grid (PRECFOCK = Fast), which by an estimate puts about 1% of such cases off by 0.02 to 0.05 eV, or over 10% of a small value.", "search": "Paths were searched with the potential PET-MAD (PET-MAD-S 1.6, learned from r²SCAN without spin), with D3(BJ) added. From 2 choices of reacting atoms it relaxed 98 poses with the bonds half made, tried to climb from 4 of them to saddles, and drove the bonds from 10 other starts, and found 10 paths, repeats included. 5 of the lowest paths were then tried in DFT. The record gives the lowest, preferring those without side reactions. Each saddle has a negative curvature in DFT, and was followed down on both sides. A lower path, or another reaction altogether, may exist. Beside those counts, a second search from 23 new starts, with another learned potential, offered DFT two further paths. The path that is given came from it. The lowest product was also sought by a second search, from new starts.", "zero_point_terms": "They are harmonic, from the vibrations of 13 atoms at and around the reacting bonds, with all the others held. DFT's are from central differences of 0.03 Å, which soften the turning of an X–H, so that a free H₂'s or HF's reads up to about 200i cm⁻¹. "}, "known_errors": ["This sort of step hasn't been checked against measurements. Where 17 saddles from the same search were set against experiments, mostly for small molecules on silicon and metals, r²SCAN+rVV10's energy from the gas was off by 0.38 eV on average (70% of their mean size), and too low in 16. These checks, and any counts of repeated searches, are from calculations in our DFT code, another code. The quickest 26 of 28 steps that were searched afresh in both codes had the same sort of outcome, though in one a search found only a part of the path. Their r²SCAN+rVV10 barriers and other energies differed by a mean 0.018 eV (under 2%), and by at most 0.05 eV but for two reaction energies (0.13 and 0.28 eV), whose searches probably found different products. The other 2 weren't compared.", "In a random 44 steps with a whole barrier, a harder search from another seed moved that by a mean 0.04 eV (3%), and lowered no highest saddle by over 0.05 eV, but in two it found only a barrier 0.3 or 0.5 eV (5 or 48%) higher. Of eight with a partial or stray path, it lowered one by 1.05 eV (75% of those barriers' mean). Of 11 with no barrier, it gave a saddle in one. ", "Energies are electronic ones, extrapolated to no smearing, with no zero-point, thermal or entropy terms and no spin–orbit coupling. They hold for this slab and coverage, and the slab's size wasn't varied for this case.", "A surface that earlier steps prepared may not be in its lowest form. "], "doubts": ["This is one patch of 1.1 nm² of one glass, whose sites differ from each other and from other patches'."], "reacting_bonds": {"mechanism_searched": "A proton moves from OH to OH, which leaves as H₂O.", "site_and_mechanism": "directly", "bonds_to_form": ["O71–H103"], "bonds_to_break": ["O90–H103"], "bonds_free_to_break_or_stay": ["O71–Al88", "O71–Al89"]}, "outcome": "One saddle was found on the path. The step's largest rise is from the surface before the step to the products apart. Once what leaves is taken away, F100 moves by 2.7 Å and bonds to Al89. No path with both motions was calculated, and one may rise higher.", "values": [{"quantity": "barrier", "definition": "The energy of the saddle less that of the surface before the step.", "eV": {"r²SCAN+rVV10": 1.51, "HSE06-D3(BJ)": 1.45, "rev-vdW-DF2": 1.45, "RPBE": 1.31}, "agreement": "The slab's 3 methods with dispersion span 0.06 eV, or 4% of r²SCAN+rVV10's value.", "zero_point_term_to_add_eV": {"r²SCAN+rVV10": 0.0}}, {"quantity": "reverse barrier", "definition": "The energy of the saddle less that of the path's end.", "eV": {"r²SCAN+rVV10": 0.24, "HSE06-D3(BJ)": 0.23, "rev-vdW-DF2": 0.23, "RPBE": 0.08}, "agreement": "The slab's 3 methods with dispersion span 0.01 eV, or 4% of r²SCAN+rVV10's value.", "zero_point_term_to_add_eV": {"r²SCAN+rVV10": -0.02}}, {"quantity": "largest rise", "definition": "Each method's own largest rise from one state to a later one, between the reactants and the products, among the states that it calculated. In r²SCAN+rVV10 it's from the surface before the step to the products apart.", "eV": {"r²SCAN+rVV10": 1.77, "HSE06-D3(BJ)": 1.67, "rev-vdW-DF2": 1.75, "RPBE": 1.71}, "agreement": "The slab's 3 methods with dispersion span 0.10 eV, or 6% of r²SCAN+rVV10's value.", "zero_point_term_to_add_eV": {"r²SCAN+rVV10": -0.09}}, {"quantity": "reaction energy", "definition": "The energy of the products apart less that of the surface before the step. It's negative where the step releases energy. The surface after was relaxed from this path's end, and may not be in its lowest form.", "eV": {"r²SCAN+rVV10": 1.77, "HSE06-D3(BJ)": 1.67, "rev-vdW-DF2": 1.75, "RPBE": 1.71}, "agreement": "The slab's 3 methods with dispersion agree on the sign, and span 0.10 eV, or 6% of r²SCAN+rVV10's value. RPBE, without dispersion, has the same sign as r²SCAN+rVV10.", "zero_point_term_to_add_eV": {"r²SCAN+rVV10": -0.09}}, {"quantity": "reaction energy before anything leaves", "definition": "The energy of the path's end less that of the surface before the step.", "eV": {"r²SCAN+rVV10": 1.27, "HSE06-D3(BJ)": 1.22, "rev-vdW-DF2": 1.22, "RPBE": 1.23}, "agreement": "The slab's 3 methods with dispersion agree on the sign, and span 0.05 eV, or 4% of r²SCAN+rVV10's value. RPBE, without dispersion, has the same sign as r²SCAN+rVV10.", "zero_point_term_to_add_eV": {"r²SCAN+rVV10": 0.03}}, {"quantity": "desorption energy of what leaves", "definition": "The energy of the products apart less that of the path's end. It includes the surface's relaxation afterwards, and no barrier to it was searched for.", "eV": {"r²SCAN+rVV10": 0.5, "HSE06-D3(BJ)": 0.45, "rev-vdW-DF2": 0.53, "RPBE": 0.48}, "agreement": "The slab's 3 methods with dispersion agree on the sign, and span 0.08 eV, or 16% of r²SCAN+rVV10's value. RPBE, without dispersion, has the same sign as r²SCAN+rVV10.", "zero_point_term_to_add_eV": {"r²SCAN+rVV10": -0.12}}], "rate_constants": {"about": "log₁₀ of rates in s⁻¹ over one saddle at one site, by harmonic transition-state theory. Each takes its method's energies, and r²SCAN+rVV10's quantum vibrations of the atoms that the zero-point terms cover, with those under 50 cm⁻¹ raised to that. The spread is that of the methods with dispersion. It isn't the whole error, since tunnelling, other paths, anharmonic motion and the other atoms' entropy are left out. None is given where a barrier is too low for the theory, or from a molecule that the method binds by under 3kT. They haven't been checked against measurements, and aren't rates of growth or etching.", "tables": [{"of": "From the surface before the step over the saddle. The products lie above this saddle, so the whole step can be far slower.", "rates": [{"celsius": 25, "log10_per_second": {"r²SCAN+rVV10": -12.7, "HSE06-D3(BJ)": -11.7, "rev-vdW-DF2": -11.6, "RPBE": -9.4}, "spread_in_decades": 1.1}, {"celsius": 250, "log10_per_second": {"r²SCAN+rVV10": -1.6, "HSE06-D3(BJ)": -1.0, "rev-vdW-DF2": -1.0, "RPBE": 0.3}, "spread_in_decades": 0.6}, {"celsius": 600, "log10_per_second": {"r²SCAN+rVV10": 4.3, "HSE06-D3(BJ)": 4.6, "rev-vdW-DF2": 4.7, "RPBE": 5.5}, "spread_in_decades": 0.4}]}, {"of": "Backwards from the path's end over the saddle.", "rates": [{"celsius": 25, "log10_per_second": {"r²SCAN+rVV10": 9.2, "HSE06-D3(BJ)": 9.3, "rev-vdW-DF2": 9.4, "RPBE": 11.8}, "spread_in_decades": 0.2}, {"celsius": 250, "log10_per_second": {"r²SCAN+rVV10": 11.0, "HSE06-D3(BJ)": 11.1, "rev-vdW-DF2": 11.1, "RPBE": null}, "spread_in_decades": 0.1}, {"celsius": 600, "log10_per_second": {"r²SCAN+rVV10": 11.9, "HSE06-D3(BJ)": 12.0, "rev-vdW-DF2": 12.0, "RPBE": null}, "spread_in_decades": 0.1}]}]}, "notes": ["A separate search over sites and conformers found no product of this equation alone that lies more than 0.05 eV below this path's."], "states": {"about": "All of these are r²SCAN+rVV10's, unless a key names another method. An atom's number is its place in the cell, and a bonded neighbour is any atom within about 1.3 times the sum of the covalent radii, which at a saddle can be a mere contact. Energies count from the surface before the step, with any arriving gas far away. An imaginary wavenumber is from DFT's curvature along a direction that the optimiser's model gave, so its size is roughly a lower limit. Stiff vibrations are the harmonic ones above 1300 cm⁻¹, of the atoms around the reacting bonds alone. A slab's gap and edges are those of the whole thin slab at its k-points, surface states and underside included, so they aren't the material's own. Where a molecule has no bound empty level, its LUMO is a state of its box. The dipole is the whole cell's, and is positive where its positive end is on top. Bader's charges are from VASP's smooth valence density, in basins that critic2 found, and in tests lay up to 0.23 e from those of our DFT code (about 6% of Si's, and 10% of H's). ", "in_order": [{"state": "the surface before the step", "is": "a minimum", "energy_eV": 0.0, "lengths_Å": {"O71–H103": 2.49, "O90–H103": 0.97, "O71–Al88": 1.83, "O71–Al89": 1.88}, "stiff_vibrations_per_cm": [3645, 3824], "bonded_neighbours_Å": {"O71": "H101 0.96, Al88 1.83, Al89 1.88", "Al88": "F100 1.67, O82 1.69, O61 1.78, O71 1.83", "Al89": "O56 1.77, O78 1.85, O90 1.86, O81 1.87, O71 1.88", "O90": "H103 0.97, Al89 1.86, Al75 1.87", "H103": "O90 0.97"}, "bader_charges_e": {"O71": -1.5, "Al88": 2.49, "Al89": 2.51, "O90": -1.5, "H103": 0.67}, "gap_eV": {"r²SCAN+rVV10": 4.44, "HSE06-D3(BJ)": 5.51}, "band_edges_from_the_vacuum_eV": {"r²SCAN+rVV10": {"highest_filled": -7.34, "lowest_empty": -2.9}, "HSE06-D3(BJ)": {"highest_filled": -8.19, "lowest_empty": -2.68}}, "dipole_e_Å": -0.65}, {"state": "the path's start", "is": "a minimum", "energy_eV": 0.0, "lengths_Å": {"O71–H103": 2.49, "O90–H103": 0.97, "O71–Al88": 1.83, "O71–Al89": 1.88}}, {"state": "the saddle", "is": "a saddle", "energy_eV": 1.51, "lengths_Å": {"O71–H103": 0.98, "O90–H103": 2.19, "O71–Al88": 1.93, "O71–Al89": 2.71}, "angles_deg": {"O90–H103–O71": 108, "Al88–O71–H103": 102, "Al89–O71–H103": 77}, "imaginary_wavenumber_per_cm": 220, "stiff_vibrations_per_cm": [1565, 3549, 3743], "bonded_neighbours_Å": {"O71": "H101 0.97, H103 0.98, Al88 1.93", "Al88": "F100 1.66, O82 1.67, O61 1.75, O71 1.93", "Al89": "O56 1.73, O90 1.74, O81 1.78, O78 1.83", "O90": "Al89 1.74, Al75 1.83, Al54 1.99", "H103": "O71 0.98"}, "bader_charges_e": {"O71": -1.38, "Al88": 2.48, "Al89": 2.48, "O90": -1.64, "H103": 0.69}, "gap_eV": {"r²SCAN+rVV10": 4.48, "HSE06-D3(BJ)": 5.48}, "dipole_e_Å": -0.35, "other_bonds_since_the_reactants": "Al54–O90 formed"}, {"state": "the path's end", "is": "a minimum", "energy_eV": 1.27, "lengths_Å": {"O71–H103": 0.97, "O90–H103": 3.55, "O71–Al88": 1.9, "O71–Al89": 2.61}, "stiff_vibrations_per_cm": [1615, 3050, 3732], "bonded_neighbours_Å": {"O71": "H103 0.97, H101 1.00, Al88 1.90", "Al88": "F100 1.65, O82 1.68, O61 1.76, O71 1.90", "Al89": "O90 1.73, O56 1.75, O81 1.79, O78 1.84", "O90": "Al89 1.73, Al75 1.81, Al54 1.93", "H103": "O71 0.97"}, "bader_charges_e": {"O71": -1.4, "Al88": 2.49, "Al89": 2.48, "O90": -1.64, "H103": 0.69}, "gap_eV": {"r²SCAN+rVV10": 4.48, "HSE06-D3(BJ)": 5.52}, "dipole_e_Å": -0.65, "other_bonds_since_the_reactants": "Al54–O90 formed"}, {"state": "the surface after the step", "is": "a minimum", "bonded_neighbours_Å": {"Al88": "O82 1.70, O61 1.74, O50 2.00, O56 2.14, F100 1.79", "Al89": "O90 1.75, O78 1.84, O81 1.85, O56 1.86, F100 1.90", "O90": "Al89 1.75, Al75 1.77, Al54 1.87"}, "bader_charges_e": {"Al88": 2.5, "Al89": 2.51, "O90": -1.64}, "gap_eV": {"r²SCAN+rVV10": 4.36, "HSE06-D3(BJ)": 5.36}, "band_edges_from_the_vacuum_eV": {"r²SCAN+rVV10": {"highest_filled": -7.47, "lowest_empty": -3.11}, "HSE06-D3(BJ)": {"highest_filled": -8.3, "lowest_empty": -2.94}}, "dipole_e_Å": -0.87, "other_bonds_since_the_reactants": "O50–Al88, Al54–O90, O56–Al88 and Al89–F100 formed"}, {"state": "the leaving gas", "is": "a molecule of H₂O", "lengths_Å": {"O71–H103": 0.96}, "stiff_vibrations_per_cm": [1636, 3785, 3888], "bonded_neighbours_Å": {"O71": "H101 0.96, H103 0.96", "H103": "O71 0.96"}, "bader_charges_e": {"O71": -1.26, "H103": 0.63}, "homo_lumo_gap_eV": {"r²SCAN+rVV10": 7.19, "HSE06-D3(BJ)": 7.96}}]}, "structures": {"about": "Positions in Å of the reacting groups and the atoms that hold them, with the vacuum along +z. The minima and saddles are r²SCAN+rVV10's. The slab is periodic in its plane, so two bonded atoms may be printed a cell apart.", "the path's start": "Al54 10.03 4.63 13.72; O56 8.55 5.64 13.53; O61 11.06 5.58 14.77; O71 8.80 6.85 16.00; Al75 8.58 2.58 15.00; O78 6.48 7.09 14.83; O81 6.10 4.67 14.92; O82 11.57 8.06 15.67; Al88 10.63 6.71 16.07; Al89 7.66 5.68 15.06; O90 8.60 4.27 15.81; F100 10.76 5.79 17.46; H101 8.43 7.71 16.20; H103 9.22 4.45 16.53", "the saddle": "Al54 9.91 4.66 13.91; O56 8.54 5.87 13.46; O61 11.09 5.63 14.83; O71 9.04 6.82 16.53; Al75 8.62 2.64 15.01; O78 6.50 7.00 14.87; O81 5.94 4.59 14.85; O82 11.58 8.17 15.68; Al88 10.94 6.72 16.19; Al89 7.49 5.46 14.78; O90 8.69 4.41 15.46; F100 11.27 6.01 17.65; H101 8.74 7.54 17.10; H103 8.87 5.97 16.99", "the path's end": "Al54 9.91 4.66 13.92; O56 8.54 5.90 13.47; O61 11.09 5.64 14.83; O71 8.99 7.34 15.98; Al75 8.64 2.64 15.01; O78 6.48 7.02 14.86; O81 5.98 4.61 14.86; O82 11.64 8.15 15.66; Al88 10.80 6.78 16.13; Al89 7.52 5.51 14.84; O90 8.71 4.40 15.41; F100 10.70 6.21 17.68; H101 8.90 8.07 15.30; H103 8.63 7.65 16.82"}, "run_times": ["search for the lowest product with the learned potential PET-MAD and D3(BJ), 3 runs (101 to 103 atoms): 414 to 803 s each on 16 vCPUs (AMD EPYC).", "r²SCAN+rVV10 relaxation in VASP, with the learned potential PET-MAD choosing the steps, 10 runs (99 to 103 atoms): 166 to 1,065 s each on 32 vCPUs (AMD EPYC, Intel Xeon).", "r²SCAN+rVV10 single point in VASP, after a rough start in RPBE, 15 runs (99 to 103 atoms): 193 to 1,192 s each on 32 vCPUs (AMD EPYC, Intel Xeon).", "r²SCAN+rVV10 relaxation of a molecule in VASP, with the learned potential PET-MAD choosing the steps, 2 runs (2 to 3 atoms): 67 to 112 s each on 8 vCPUs (AMD EPYC).", "r²SCAN+rVV10 single point of a molecule in VASP, after a rough start in RPBE, 2 runs (2 to 3 atoms): 94 to 120 s each on 8 vCPUs (AMD EPYC, Intel Xeon).", "relaxations with the learned potential PET-MAD and D3(BJ), 2 runs (100 to 103 atoms): 78 to 353 s each on 8 vCPUs (AMD EPYC).", "search for the step's paths with the learned potential PET-MAD and D3(BJ) (103 atoms): 1,919 s on 16 vCPUs (AMD EPYC).", "starts for a second search with the learned potential PET-MAD and D3(BJ) (103 atoms): 454 s on 8 vCPUs (AMD EPYC).", "searches for saddles and their ends with a learned potential, and not DFT (103 atoms): 28 s on one shared H100.", "single points on a second search's paths with the learned potential PET-MAD and D3(BJ) (103 atoms): 147 s on 4 vCPUs (Intel Xeon).", "r²SCAN+rVV10 search for saddles and their ends in VASP, with the learned potential PET-MAD choosing the steps (103 atoms): 15,853 s on 32 vCPUs (Intel Xeon).", "first guesses at the step's saddles with the learned potential PET-MAD and D3(BJ) (103 atoms): 290 s on 16 vCPUs (Intel Xeon).", "relaxations with a learned potential, and not DFT (100 atoms): 5 s on one shared H100.", "checks of the proposed structures with the learned potential PET-MAD and D3(BJ) (103 atoms): 46 s on 8 vCPUs (AMD EPYC).", "rev-vdW-DF2 single point of a molecule in VASP, after a rough start in RPBE (3 atoms): 39 s on 8 vCPUs (AMD EPYC).", "RPBE single point of a molecule in VASP, after a rough start in RPBE (3 atoms): 23 s on 8 vCPUs (Intel Xeon).", "HSE06-D3(BJ) single point of a molecule in VASP, after a rough start in RPBE (3 atoms): 38 s on 8 vCPUs (Intel Xeon).", "rev-vdW-DF2 single point in VASP, after a rough start in RPBE, 4 runs (100 to 103 atoms): 90 to 126 s each on 16 vCPUs (AMD EPYC, Intel Xeon).", "RPBE single point in VASP, after a rough start in RPBE, 4 runs (100 to 103 atoms): 105 to 146 s each on 16 vCPUs (AMD EPYC).", "HSE06-D3(BJ) single point in VASP, after a rough start in RPBE, 4 runs (100 to 103 atoms): 216 to 406 s each on 32 vCPUs (AMD EPYC, Intel Xeon).", "r²SCAN+rVV10 force constants by finite differences in VASP, 4 runs (100 to 103 atoms): 3,278 to 4,910 s each on 32 vCPUs (AMD EPYC, Intel Xeon).", "r²SCAN+rVV10 force constants by finite differences in VASP (3 atoms): 399 s on 8 vCPUs (AMD EPYC)."]}